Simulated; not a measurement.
{"formula": "NaInTe2", "space_group": "I4/mcm", "property": "an insulator's quasiparticle gap, as photoemission measures it", "method": {"name": "G₀W₀, starting from the crystal as relaxed in r²SCAN+rVV10", "program": "dft", "settings": {"start": "PBE"}, "as_run": ["G₀W₀ from PBE, by the DFT code, on the structure that r²SCAN+rVV10 relaxed in the DFT code, with the screening's full dependence on frequency and without spin–orbit coupling or phonons."], "by_quantity": ["band gap, least direct gap: G₀W₀ from PBE"], "in_general": "One step of many-body perturbation theory corrects a starting functional's band edges for screened exchange and correlation. Excitons, phonons and spin–orbit coupling, which usually lower absorption edges, are left out. Started from r²SCAN it averaged 0.1 eV above 24 simple solids' measured gaps, and started from HSE06 0.3, scattering by 0.2. From r²SCAN, shallow filled d levels left gaps too narrow, by 1.4 eV in CuCl and 0.5 in ZnO, probably partly because our basis is incomplete. The DFT code calculates the quasiparticle levels. Our own scripts extrapolate them in plane waves and k-points, interpolate the corrections onto the crystal's denser bands, and for heavy atoms may estimate spin–orbit coupling from its effect in r²SCAN.", "caveats": ["One step of GW depends on its start. From PBE it usually leaves gaps too narrow, most with shallow filled d levels, or where it more than doubles PBE's gap."]}, "notes": ["G₀W₀ from PBE, by the DFT code, on the structure that r²SCAN+rVV10 relaxed in the DFT code, with the screening's full dependence on frequency and without spin–orbit coupling or phonons."], "caution": "Some of these results are doubtful; see the notes after them.", "values": {"band_gap_by_G₀W₀_from_PBE_in_eV": 1.48, "least_direct_gap_by_G₀W₀_from_PBE_in_eV": 1.67, "excess_of_the_least_direct_gap_over_the_band_gap_by_G₀W₀_from_PBE_in_eV": 0.19}, "structure": {"cell": {"a": 8.279, "c": 7.198}, "sites": [["Na", "4a", 0, 0, 0.25], ["In", "4b", 0, 0.5, 0.25], ["Te", "8h", 0.1855, 0.6855, 0]], "relaxed_in": "r²SCAN+rVV10", "starting_structure": "a measured one from the Crystallography Open Database"}, "notes_on_the_results": {"notes": ["Band gap by G₀W₀: 1.48 eV, indirect, from a point near k = (0.21, 0.21, 0) to the zone-boundary point k = (1, 0, 0). The least direct gap is 1.67 eV, at the zone-boundary point k = (1, 0, 0). Here k is in the reciprocal axes of the conventional cell.", "In PBE, G₀W₀'s two edge states lie 0.66 eV apart. With bare exact exchange in place of PBE's exchange and correlation they would lie 5.8 eV apart, so screening takes back 4.4 eV. The quasiparticles' weights Z are 0.75 at the top and 0.77 at the bottom.", "Convergence: 64 k-points, with the screening and the empty bands cut off at 100 eV, give an unconverged 1.40 eV. Extrapolating the mesh, from 32 and 64 points, changes that by +0.01 eV. Extrapolating the basis, by runs with harder PAW files and cutoffs of up to 260 eV on a coarser mesh, and by a remainder that is fitted to higher cutoffs in small cells, changes it by +0.07 eV. An edge lies between the mesh's points, where the correction is interpolated. The numerical error is about ±0.06 eV, mostly from the basis.", "Spin–orbit coupling narrows r²SCAN's gap by 0.07 eV."], "on_the_method": {"caveats": ["An edge lies between the mesh's points, where the correction is interpolated. The numerical error is about ±0.06 eV, mostly from the basis."], "uncertainty_of_the_calculation": {"band gap": "0.06 eV"}}}, "run_times": {"this_calculation": ["G₀W₀@PBE quasiparticle energies with their ground state, 4 runs (8 atoms): from 25 s (4 k-points, 614 bands, 100 eV screening cutoff) to 3.2 min (32 k-points, 614 bands, 100 eV screening cutoff) on 4 vCPUs (AMD EPYC), summing to 7.5 min.", "G₀W₀@PBE quasiparticle energies with their ground state, 2 runs (8 atoms): 3.7 min (4×4×4 k-mesh, 614 bands, 100 eV screening cutoff) and 4.2 min (4 k-points, 2,410 bands, 260 eV screening cutoff) on 16 vCPUs (AMD EPYC).", "r²SCAN single point, 2 runs (8 atoms): 9 s (45 k-points) and 10 s (192 k-points) on 4 vCPUs.", "r²SCAN single point with band energies, 3 runs (8 atoms, 5×5×5 k-mesh): from 6 s (bands at 1 k-point) to 16 s (bands at 59 k-points) on 4 vCPUs, summing to 30 s.", "r²SCAN+SOC single point with band energies (8 atoms, 4×4×4 k-mesh, with a search for the band edges over many further k-points): 6 s on 16 vCPUs (AMD EPYC).", "Together these used 2.7 vCPU-hours."]}}